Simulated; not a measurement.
{"formula": "IrAl5", "space_group": "I4/mcm", "property": "plasma frequency and Fermi velocity", "method": {"name": "r²SCAN", "program": "The DFT code and BoltzTraP2 26.3.1", "known_error": "In our tests on 28 metals, its plasma frequencies missed the measured ones by 13% in the median and were mostly too high, most of all in the magnets Fe and FeSn, at 1.7 and 2.6 times the measured."}, "notes": ["BoltzTraP2 interpolated the bands from 249 irreducible k-points. The sums over the Fermi surface are at 300 K, without spin–orbit coupling. The plasma frequency is Drude's, unscreened. All electrons are taken to have one mean free path λ, which isn't calculated. Correlations that make electrons heavier are left out."], "structure": {"cell": {"a": 6.421, "c": 9.661}, "sites": [["Ir", "4a", 0, 0, 0.25], ["Al", "4c", 0, 0, 0], ["Al", "16l", 0.153, 0.653, 0.145]], "relaxed_in": "r²SCAN", "starting_structure": "a calculated one from the Alexandria database"}, "values": {"plasma_frequency_eV": 2.46, "rms_fermi_velocity_1e5_m_per_s": 3.89, "resistivity_times_mean_free_path_1e-16_ohm_m2": 34.3, "lowest_plasma_frequency_eV": 2.2, "highest_plasma_frequency_eV": 2.59, "resistivity_times_mean_free_path_along_best_axis_1e-16_ohm_m2": 31.9, "resistivity_times_mean_free_path_along_worst_axis_1e-16_ohm_m2": 40.5}, "ground_state": {"method": "r²SCAN", "program": "dft", "energy_above_hull_meV_per_atom": 10, "magnetic_order": "none"}, "notes_on_the_results": {"notes": ["The plasma frequency is 2.59 eV in the ab plane and 2.20 along c, with a root mean square of 2.46.", "The resistivity times λ is 31.9 × 10⁻¹⁶ Ω m² in the ab plane and 40.5 along c, with a harmonic mean of 34.3."]}, "run_times": {"this_property": ["r²SCAN single point with band energies (12 atoms, 6×6×6 k-mesh, bands at 48 k-points): 9 s on 4 vCPUs (AMD EPYC).", "r²SCAN single point with band energies, 4 runs (12 atoms, 6×6×6 k-mesh): from 5 s (bands at 102 k-points) to 15 s (bands at 320 k-points) on 16 vCPUs (AMD EPYC), summing to 41 s.", "BoltzTraP2, band interpolation and Boltzmann transport, 3 runs (12 atoms, 3 bands): from 3 s (48 irreducible k-points) to 4 s (102 irreducible k-points) on 4 vCPUs (AMD EPYC), summing to 10 s.", "Together these used 12 vCPU-minutes."]}}